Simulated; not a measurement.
{"reaction": "PMe2(OtBu) → PMe2 + OtBu", "what": "Loss of OtBu from (tert-butoxy)dimethylphosphine as a radical, in the gas", "ligands": {"Me": "methyl", "OtBu": "tert-butoxo"}, "about": "Each species is calculated as one uncharged molecule in vacuum, in its lowest form found, whatever its form in a real solid, liquid or vapour. Molecules are chosen to fill series, and some have never been made.", "series": ["Loss of OtBu from MMe2(OtBu) as a radical, in the gas", "Loss of X from PMe2X as a radical, in the gas", "Loss of OtBu from P(OtBu)Z2 as a radical, in the gas"], "method": {"program": "The DFT code, in Gaussian basis sets, with all electrons and scalar relativity (X2C).", "structures": "Shapes, conformers and spins were searched with the learned potential OrbMol-v2. The lowest few of each spin were then relaxed in PBE0-D3(BJ), which also gave the harmonic vibrations. That used x2c-TZVPPall on C and H, and the energies' basis on other atoms.", "energies": "Single points on those structures, each with a search for lower electronic states, in x2c-TZVPPall (quadruple zeta from K on) with added diffuse functions, and with no counterpoise correction. Open shells are unrestricted, and so is a singlet where that lowers it. Each species has the spin that is lowest in ωB97M-V, which is the main method. ωB97M(2) is a double hybrid.", "CCSD(T)": "On restricted Hartree–Fock orbitals, in x2c-TZVPPall, plus MP2's change on going to x2c-QZVPPall with added diffuse functions. Hf to Hg instead have cc-pwCVTZ-PP and cc-pwCVQZ-PP, with core potentials. The valence is correlated, with any shells just under it, and the rest is frozen. It isn't extrapolated to a complete basis.", "thermal_terms": "An ideal gas at 1 bar, of rigid rotors with PBE0-D3(BJ)'s unscaled harmonic vibrations. The entropy of modes under about 100 cm⁻¹ is damped by Grimme's formula. Only one conformer counts, so entropies and free energies of floppy molecules are rough. All the methods share these terms, and the spin–orbit shift.", "charges_and_bond_orders": "Intrinsic charges and spin populations come from the DFT code's own form of intrinsic atomic orbitals, and bond orders are Wiberg–Mayer indices in similar orbitals.", "spin_orbit_coupling": "Only degenerate radicals' first-order lowering is counted, from their PBE0 orbitals, or for a free atom from the DFT code's built-in PBE atom."}, "check_against_measurements": "This reaction counts as unchecked, as the check had too few cases like it. On 36 measured main-group bond enthalpies (nearly all to H, halogens or alkyls, and none of them to Ga or In), ωB97M-V is off by a mean of 10 kJ/mol (3.1%), and passes the marks that were set beforehand.", "check_of_the_search": "Of 139 random reactions that were searched again, with 2.5 times the effort and other random starts, 0 of 263 species and 2 of 32 saddles came out over 4 kJ/mol lower. The largest fall in a barrier was 41 kJ/mol (13%). The reaction enthalpies moved by a mean of 0.1 kJ/mol (0.04%). That leaves out 1 whose repeat hadn't ended.", "products_less_reactants": {"enthalpy_at_298_K_kJ_per_mol": {"ωB97M-V": 360.9, "PBE0-D3(BJ)": 337.5, "r²SCAN-D4": 328.5, "ωB97M(2)": 364.8, "CCSD(T)": 361.1}, "agreement": "The 5 values agree on its sign. They span 36 kJ/mol, or 10% of ωB97M-V's.", "its_parts_kJ_per_mol": {"ωB97M-V electronic energy": 373.3, "spin–orbit shift": -0.8, "PBE0-D3(BJ) zero-point energy": -14.5, "heating to 298 K": 2.9}, "PBE0-D3(BJ)_entropy_at_298_K_J_per_mol_K": 189, "ωB97M-V_Gibbs_energy_at_1_bar_kJ_per_mol": {"298 K": 304, "500 K": 265, "700 K": 225}, "D3(BJ)_dispersion's_part_of_PBE0's_value_kJ_per_mol": 15.1}, "the_broken_bond_in_PBE0-D3(BJ)": {"ligand": "OtBu", "distances_Å": {"P–O": 1.654}, "bond_order": 0.82, "relaxed_force_constant_N_per_m": 391, "ligand's_intrinsic_charge_e": -0.4, "ligand's_Bader_charge_e": -0.76, "electronic_energy_to_part_the_unrelaxed_fragments_kJ_per_mol": 357, "their_relaxation_afterwards_kJ_per_mol": {"the rest": -1, "the ligand": -7}}, "ceilings_on_the_rate": {"method": "A rough ceiling, as no path was searched: the equilibrium constant, times the rate at which the two products would rejoin if every collision of hard spheres 5 Å across did so, and at most kT/h. A barrier to rejoining, a change of spin or the need to line up makes the real rate lower, perhaps by powers of ten. It's the forward rate alone, in the high-pressure limit, so a small molecule at a reactor's pressure can be far slower, and a surface far faster. The rates aren't checked against measurements, and an error of 10 kJ/mol changes one 8-fold at 300 °C. The methods share their entropies, whose error can be tenfold too, and isn't in the spread.", "200 °C": {"log10_of_the_rate_per_s": {"ωB97M-V": -20.0, "PBE0-D3(BJ)": -17.4, "r²SCAN-D4": -16.4, "ωB97M(2)": -20.4, "CCSD(T)": -20.0}, "spread_across_methods_in_powers_of_ten": 4.0, "in_ωB97M-V": {"set_by": "the products' parting", "ΔH_kJ_per_mol": 360, "log10_of_the_prefactor_of_exp(−ΔH/RT)_per_s": 19.7}}, "300 °C": {"log10_of_the_rate_per_s": {"ωB97M-V": -13.0, "PBE0-D3(BJ)": -10.9, "r²SCAN-D4": -10.1, "ωB97M(2)": -13.4, "CCSD(T)": -13.1}, "spread_across_methods_in_powers_of_ten": 3.3, "in_ωB97M-V": {"set_by": "the products' parting", "ΔH_kJ_per_mol": 359, "log10_of_the_prefactor_of_exp(−ΔH/RT)_per_s": 19.7}}, "400 °C": {"log10_of_the_rate_per_s": {"ωB97M-V": -8.2, "PBE0-D3(BJ)": -6.3, "r²SCAN-D4": -5.6, "ωB97M(2)": -8.5, "CCSD(T)": -8.2}, "spread_across_methods_in_powers_of_ten": 2.8, "in_ωB97M-V": {"set_by": "the products' parting", "ΔH_kJ_per_mol": 358, "log10_of_the_prefactor_of_exp(−ΔH/RT)_per_s": 19.6}}}, "species": [{"species": "PMe2(OtBu)", "name": "(tert-butoxy)dimethylphosphine", "formula": "C6H15OP", "spin": "singlet", "starts_relaxed": {"by the learned potential": 32, "by DFT, until clearly higher": 1}, "in_PBE0-D3(BJ)": {"bonds_to_the_centre": [{"ligand": "Me", "count": 2, "distances_Å": {"P–C": 1.828}, "bond_order": 0.97, "relaxed_force_constant_N_per_m": 294, "ligand's_intrinsic_charge_e": -0.19}, {"ligand": "OtBu", "count": 1, "distances_Å": {"P–O": 1.654}, "bond_order": 0.82, "relaxed_force_constant_N_per_m": 391, "ligand's_intrinsic_charge_e": -0.4}], "angles_degrees": {"C–P–C": [99], "C–P–O": [98, 99]}, "centre's_charge_e": {"intrinsic": 0.8, "Bader": 1.82}, "dipole_moment_D": 0.31, "highest_filled_level_eV": -6.24, "orbital_gap_eV": 6.08, "zero_point_energy_kJ_per_mol": 528.8, "entropy_at_298_K_J_per_mol_K": 426, "strongest_harmonic_infrared_bands_[cm⁻¹,km/mol]": [[891, 71], [990, 183], [1220, 115], [1389, 56], [3138, 103]], "atoms_Å": "P 0.000 0.000 0.000; C -1.732 0.041 0.584; H -2.304 -0.732 0.066; H -2.188 1.016 0.397; H -1.762 -0.170 1.653; C -0.275 0.551 -1.725; H -0.845 1.483 -1.757; H 0.686 0.701 -2.218; H -0.819 -0.225 -2.268; C 2.887 1.197 0.315; C 1.783 1.533 1.305; C 1.835 0.609 2.512; C 1.876 2.985 1.738; O 0.498 1.431 0.664; H 3.868 1.321 0.778; H 2.800 0.161 -0.021; H 2.830 1.854 -0.554; H 1.730 -0.433 2.204; H 1.029 0.850 3.207; H 2.786 0.717 3.036; H 2.824 3.173 2.245; H 1.807 3.643 0.871; H 1.061 3.228 2.420"}}, {"species": "PMe2", "name": "dimethylphosphorus", "formula": "C2H6P", "spin": "doublet", "⟨S²⟩_in_ωB97M-V": 0.753, "starts_relaxed": {"by the learned potential": 16, "by DFT, until clearly higher": 1}, "in_PBE0-D3(BJ)": {"bonds_to_the_centre": [{"ligand": "Me", "count": 2, "distances_Å": {"P–C": 1.839}, "bond_order": 1.02, "relaxed_force_constant_N_per_m": 285, "ligand's_intrinsic_charge_e": -0.17}], "angles_degrees": {"C–P–C": [98]}, "centre's_charge_e": {"intrinsic": 0.34, "Bader": 1.01}, "centre's_intrinsic_spin_population": 0.97, "dipole_moment_D": 1.52, "highest_filled_level_eV": -5.94, "orbital_gap_eV": 3.81, "zero_point_energy_kJ_per_mol": 193.1, "entropy_at_298_K_J_per_mol_K": 293, "strongest_harmonic_infrared_bands_[cm⁻¹,km/mol]": [[718, 21], [967, 27], [1459, 22], [3030, 22], [3103, 15]], "atoms_Å": "P 0.000 0.000 0.000; C 0.549 -0.385 -1.713; H -0.306 -0.633 -2.349; H 1.062 0.476 -2.142; H 1.233 -1.237 -1.720; C -0.792 -1.613 0.393; H -1.197 -1.593 1.405; H -0.068 -2.429 0.323; H -1.608 -1.826 -0.304"}}, {"species": "OtBu", "name": "tert-butoxyl radical", "formula": "C4H9O", "smiles": "CC(C)(C)[O]", "spin": "doublet", "⟨S²⟩_in_ωB97M-V": 0.754}], "run_times": ["search over shapes, conformers and spins, with the learned potential OrbMol-v2, 3 runs (9 to 23 atoms): 14 to 73 s each on 4 vCPUs (AMD EPYC, Intel Xeon).", "PBE0-D3(BJ) relaxations and vibrations, in the DFT code (23 atoms): 91 s on 8 vCPUs (AMD EPYC).", "single points in four functionals, with PBE0's charges and bond orders, in the DFT code (23 atoms): 96 s on 8 vCPUs (AMD EPYC).", "PBE0-D3(BJ) relaxations and vibrations, in the DFT code, 2 runs (9 to 14 atoms): 50 to 53 s each on 4 vCPUs (AMD EPYC).", "single points in four functionals, with PBE0's charges and bond orders, in the DFT code, 2 runs (9 to 14 atoms): 57 to 85 s each on 4 vCPUs (AMD EPYC).", "CCSD(T) in a triple-zeta basis, and MP2 in a quadruple-zeta one, in the DFT code (23 atoms): 241 s on 32 vCPUs (AMD EPYC).", "CCSD(T) in a triple-zeta basis, and MP2 in a quadruple-zeta one, in the DFT code (9 atoms): 36 s on 8 vCPUs (AMD EPYC).", "CCSD(T) in a triple-zeta basis, and MP2 in a quadruple-zeta one, in the DFT code (14 atoms): 158 s on 16 vCPUs (AMD EPYC).", "PBE0-D3(BJ) single points of the two unrelaxed fragments, in the DFT code (14 atoms): 8 s on 4 vCPUs (AMD EPYC)."]}